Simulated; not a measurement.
{"material": "amorphous Al₀.₅Hf₀.₅O₁.₂₇N₀.₃₂ on GaN", "family": "amorphous insulators on GaN and silicon carbide", "design": {"channel": "GaN", "host": "Al", "guest": "Hf", "share": 0.5, "nitrogen": 0.2}, "what": "one periodic stack of amorphous Al₀.₅Hf₀.₅O₁.₂₇N₀.₃₂ and GaN(0001), with two interfaces", "formula": "Al23Ga120Hf23H18N137O64", "method": "Quenched from the melt with the learned potential PET-MAD, and partly relaxed in r²SCAN with the channel's inner planes held. The barriers use this stack's line-up, HSE06 edges for the channel, and dielectric-dependent PBE0 edges for the vibrating glass. The channel is two mirrored halves, whose backs are capped with hydrogen and face each other across a gap.", "check_against_measurements": {"summary": "Barriers for holes were compared with 18 photoemission values from three groups, mostly of simple oxides on GaN. A change of insulator within one group's values was 0.63 eV off, against 1.03 eV for predicting no change, but among the metal oxides alone it was hardly better than predicting no change. Barriers for electrons failed the same check (1.6 eV off, no better than no change), and oxynitrides, the interface's own dipole and the other properties are unchecked.", "properties": {"barrier for holes": {"bar": "missed, with an error in a change of 0.63 eV, where 0.5 was allowed and predicting no change gives 1.03", "least_change_taken_as_resolved": "0.65 eV"}}, "failed": {"barrier for electrons": "an error in a change of 1.63 eV, against a bar of 0.50 and 1.60 for predicting no change"}}, "known_limit": "Against 12 measured cases on GaN and SiC, ten of this method's conduction edges were within about 0.8 eV, as often high as low. MgO's was about 3 eV too low, and that of an oxide of Al and Ti 1.5 eV too high. So a change in the barrier for electrons between insulators was no better than predicting none.", "caveats": ["By our own rule, a cell is partly crystallised if its cations' strongest Bragg peak is over half a perfect crystal's. Glassy ones have 0.15 to 0.4 of it, and some lie between.", "The hybrid's gaps of these glasses can miss those of real films by about 2 eV either way. Silica's is 9.9 eV against a measured 8.9 (Afanas'ev and Stesmans, 2000), and MgO's barriers on GaN are 2.3 eV for holes and 0.1 for electrons, against a measured 1.2 and 2.8 (Supardan and colleagues, 2019)."], "against_photoemission": "This very pair wasn't compared. In the check's Al₂O₃ on GaN, the insulator's conduction edge over the channel's valence edge is 0.13 eV above the median of 3 series of measurements (whose values span 0.8 eV), and the barrier for holes is within 0.1 eV of the median of 2 series of measurements (whose values span 0.8 eV). In the check's Al₀.₆₄Ti₀.₃₆O₁.₆₈ on GaN, the insulator's conduction edge over the channel's valence edge is 1.55 eV above one group's measured value, and the barrier for holes is 0.66 eV above one group's measured value. In the check's HfO₂ on GaN, the barrier for holes is 0.31 eV above the median of 2 series of measurements (whose values span 1.3 eV). Nitrogen moves the valence edge, and this design may miss by another amount.", "quench_ps": 13.8, "partly_crystallised": false, "strongest_bragg_peak_of_the_cations": 0.285, "barriers_ev": {"electrons": 1.892, "holes": 0.466}, "r2scan_gap_at_one_k_point_ev": 1.913, "largest_force_left_ev_angstrom": 0.111, "structure_from_learned_potential": {"lattice_angstrom": [[9.567, 5.524, 0.0], [-9.567, 5.524, 0.0], [0.0, 0.0, 45.613]], "sites_fractional": [["Ga", 0.9989, 0.5004, 0.6125], ["Ga", 0.17, 0.839, 0.6139], ["Ga", 0.9901, 0.9956, 0.6109], ["Ga", 0.1621, 0.329, 0.6133], ["Ga", 0.3292, 0.6624, 0.6162], ["Ga", 0.3283, 0.1657, 0.6165], ["Ga", 0.4982, 0.5, 0.6133], ["Ga", 0.6657, 0.8304, 0.6149], ["Ga", 0.5009, 0.9996, 0.6142], ["Ga", 0.6603, 0.3333, 0.6173], ["Ga", 0.8369, 0.6657, 0.6169], ["Ga", 0.8261, 0.1667, 0.6148], ["N", 0.1677, 0.67, 0.6009], ["N", 0.336, 0.005, 0.6011], ["N", 0.1629, 0.1637, 0.6007], ["N", 0.3288, 0.4972, 0.601], ["N", 0.4968, 0.8279, 0.6013], ["N", 0.4927, 0.3303, 0.6014], ["N", 0.6702, 0.6665, 0.6011], ["N", 0.8249, 0.0001, 0.5998], ["N", 0.6617, 0.1691, 0.6005], ["N", 0.8309, 0.4988, 0.601], ["N", 0.9997, 0.8316, 0.6009], ["N", 0.9967, 0.331, 0.6008], ["Ga", 0.1676, 0.6674, 0.558], ["Ga", 0.3344, 0.0014, 0.5581], ["Ga", 0.1675, 0.1667, 0.5577], ["Ga", 0.3328, 0.4999, 0.5579], ["Ga", 0.4997, 0.8322, 0.5584], ["Ga", 0.4994, 0.3323, 0.5585], ["Ga", 0.668, 0.6671, 0.5583], ["Ga", 0.8311, 0.0002, 0.5574], ["Ga", 0.6659, 0.1677, 0.5582], ["Ga", 0.8323, 0.4999, 0.5584], ["Ga", 0.9996, 0.8318, 0.5578], ["Ga", 0.999, 0.3324, 0.5578], ["N", 0.0, 0.5, 0.5441], ["N", 0.1667, 0.8333, 0.5441], ["N", 0.0, 0.0, 0.5441], ["N", 0.1667, 0.3333, 0.5441], ["N", 0.3333, 0.6667, 0.5441], ["N", 0.3333, 0.1667, 0.5441], ["N", 0.5, 0.5, 0.5441], ["N", 0.6667, 0.8333, 0.5441], ["N", 0.5, 0.0, 0.5441], ["N", 0.6667, 0.3333, 0.5441], ["N", 0.8333, 0.6667, 0.5441], ["N", 0.8333, 0.1667, 0.5441], ["Ga", 0.0, 0.5, 0.5012], ["Ga", 0.1667, 0.8333, 0.5012], ["Ga", 0.0, 0.0, 0.5012], ["Ga", 0.1667, 0.3333, 0.5012], ["Ga", 0.3333, 0.6667, 0.5012], ["Ga", 0.3333, 0.1667, 0.5012], ["Ga", 0.5, 0.5, 0.5012], ["Ga", 0.6667, 0.8333, 0.5012], ["Ga", 0.5, 0.0, 0.5012], ["Ga", 0.6667, 0.3333, 0.5012], ["Ga", 0.8333, 0.6667, 0.5012], ["Ga", 0.8333, 0.1667, 0.5012], ["N", 0.1667, 0.6667, 0.4872], ["N", 0.3333, 1.0, 0.4872], ["N", 0.1667, 0.1667, 0.4872], ["N", 0.3333, 0.5, 0.4872], ["N", 0.5, 0.8333, 0.4872], ["N", 0.5, 0.3333, 0.4872], ["N", 0.6667, 0.6667, 0.4872], ["N", 0.8333, 1.0, 0.4872], ["N", 0.6667, 0.1667, 0.4872], ["N", 0.8333, 0.5, 0.4872], ["N", 0.0, 0.8333, 0.4872], ["N", 1.0, 0.3333, 0.4872], ["Ga", 0.1667, 0.6667, 0.4443], ["Ga", 0.3333, 1.0, 0.4443], ["Ga", 0.1667, 0.1667, 0.4443], ["Ga", 0.3333, 0.5, 0.4443], ["Ga", 0.5, 0.8333, 0.4443], ["Ga", 0.5, 0.3333, 0.4443], ["Ga", 0.6667, 0.6667, 0.4443], ["Ga", 0.8333, 1.0, 0.4443], ["Ga", 0.6667, 0.1667, 0.4443], ["Ga", 0.8333, 0.5, 0.4443], ["Ga", 0.0, 0.8333, 0.4443], ["Ga", 1.0, 0.3333, 0.4443], ["N", 0.0, 0.5, 0.4303], ["N", 0.1667, 0.8333, 0.4303], ["N", 0.0, 0.0, 0.4303], ["N", 0.1667, 0.3333, 0.4303], ["N", 0.3333, 0.6667, 0.4303], ["N", 0.3333, 0.1667, 0.4303], ["N", 0.5, 0.5, 0.4303], ["N", 0.6667, 0.8333, 0.4303], ["N", 0.5, 0.0, 0.4303], ["N", 0.6667, 0.3333, 0.4303], ["N", 0.8333, 0.6667, 0.4303], ["N", 0.8333, 0.1667, 0.4303], ["Ga", 0.0, 0.5, 0.3874], ["Ga", 0.1667, 0.8333, 0.3874], ["Ga", 0.0, 0.0, 0.3874], ["Ga", 0.1667, 0.3333, 0.3874], ["Ga", 0.3333, 0.6667, 0.3874], ["Ga", 0.3333, 0.1667, 0.3874], ["Ga", 0.5, 0.5, 0.3874], ["Ga", 0.6667, 0.8333, 0.3874], ["Ga", 0.5, 0.0, 0.3874], ["Ga", 0.6667, 0.3333, 0.3874], ["Ga", 0.8333, 0.6667, 0.3874], ["Ga", 0.8333, 0.1667, 0.3874], ["N", 0.1667, 0.6667, 0.3733], ["N", 0.3333, 1.0, 0.3733], ["N", 0.1667, 0.1667, 0.3733], ["N", 0.3333, 0.5, 0.3733], ["N", 0.5, 0.8333, 0.3733], ["N", 0.5, 0.3333, 0.3733], ["N", 0.6667, 0.6667, 0.3733], ["N", 0.8333, 1.0, 0.3733], ["N", 0.6667, 0.1667, 0.3733], ["N", 0.8333, 0.5, 0.3733], ["N", 0.0, 0.8333, 0.3733], ["N", 1.0, 0.3333, 0.3733], ["H", 0.3333, 1.0, 0.351], ["H", 0.1667, 0.1667, 0.351], ["H", 0.3333, 0.5, 0.351], ["H", 0.5, 0.8333, 0.351], ["H", 0.6667, 0.6667, 0.351], ["H", 0.6667, 0.1667, 0.351], ["H", 0.8333, 0.5, 0.351], ["H", 0.0, 0.8333, 0.351], ["H", 1.0, 0.3333, 0.351], ["Ga", 0.0018, 0.4981, 0.0001], ["Ga", 0.1746, 0.8344, 0.9984], ["Ga", 0.0097, 0.997, 0.9996], ["Ga", 0.1695, 0.3322, 0.9992], ["Ga", 0.341, 0.6666, 0.9978], ["Ga", 0.3351, 0.1697, 0.9976], ["Ga", 0.5077, 0.5012, 0.9992], ["Ga", 0.6682, 0.8252, 0.002], ["Ga", 0.5026, 0.9988, 0.0014], ["Ga", 0.6729, 0.3344, 0.0017], ["Ga", 0.8433, 0.6674, 0.0021], ["Ga", 0.8365, 0.1635, 0.0027], ["N", 0.1723, 0.6642, 0.0124], ["N", 0.3382, 0.0054, 0.0134], ["N", 0.1708, 0.1683, 0.0137], ["N", 0.3375, 0.498, 0.0124], ["N", 0.5032, 0.8322, 0.014], ["N", 0.5029, 0.332, 0.0129], ["N", 0.6712, 0.6619, 0.0155], ["N", 0.8384, 0.9953, 0.0139], ["N", 0.6694, 0.1657, 0.0149], ["N", 0.8384, 0.4975, 0.0155], ["N", 0.0096, 0.8343, 0.0152], ["N", 0.0047, 0.3329, 0.0139], ["Ga", 0.1677, 0.6669, 0.056], ["Ga", 0.3332, 0.0011, 0.0564], ["Ga", 0.1675, 0.167, 0.0567], ["Ga", 0.334, 0.4998, 0.0561], ["Ga", 0.4999, 0.8328, 0.057], ["Ga", 0.5, 0.3329, 0.0564], ["Ga", 0.6669, 0.6656, 0.0576], ["Ga", 0.8346, 0.9989, 0.057], ["Ga", 0.6666, 0.1664, 0.0575], ["Ga", 0.8342, 0.5, 0.0577], ["Ga", 0.0016, 0.8339, 0.0572], ["Ga", 0.0012, 0.3341, 0.057], ["N", 0.0, 0.5, 0.071], ["N", 0.1667, 0.8333, 0.071], ["N", 0.0, 0.0, 0.071], ["N", 0.1667, 0.3333, 0.071], ["N", 0.3333, 0.6667, 0.071], ["N", 0.3333, 0.1667, 0.071], ["N", 0.5, 0.5, 0.071], ["N", 0.6667, 0.8333, 0.071], ["N", 0.5, 0.0, 0.071], ["N", 0.6667, 0.3333, 0.071], ["N", 0.8333, 0.6667, 0.071], ["N", 0.8333, 0.1667, 0.071], ["Ga", 0.0, 0.5, 0.1139], ["Ga", 0.1667, 0.8333, 0.1139], ["Ga", 0.0, 0.0, 0.1139], ["Ga", 0.1667, 0.3333, 0.1139], ["Ga", 0.3333, 0.6667, 0.1139], ["Ga", 0.3333, 0.1667, 0.1139], ["Ga", 0.5, 0.5, 0.1139], ["Ga", 0.6667, 0.8333, 0.1139], ["Ga", 0.5, 0.0, 0.1139], ["Ga", 0.6667, 0.3333, 0.1139], ["Ga", 0.8333, 0.6667, 0.1139], ["Ga", 0.8333, 0.1667, 0.1139], ["N", 0.1667, 0.6667, 0.1279], ["N", 0.3333, 1.0, 0.1279], ["N", 0.1667, 0.1667, 0.1279], ["N", 0.3333, 0.5, 0.1279], ["N", 0.5, 0.8333, 0.1279], ["N", 0.5, 0.3333, 0.1279], ["N", 0.6667, 0.6667, 0.1279], ["N", 0.8333, 1.0, 0.1279], ["N", 0.6667, 0.1667, 0.1279], ["N", 0.8333, 0.5, 0.1279], ["N", 0.0, 0.8333, 0.1279], ["N", 1.0, 0.3333, 0.1279], ["Ga", 0.1667, 0.6667, 0.1708], ["Ga", 0.3333, 1.0, 0.1708], ["Ga", 0.1667, 0.1667, 0.1708], ["Ga", 0.3333, 0.5, 0.1708], ["Ga", 0.5, 0.8333, 0.1708], ["Ga", 0.5, 0.3333, 0.1708], ["Ga", 0.6667, 0.6667, 0.1708], ["Ga", 0.8333, 1.0, 0.1708], ["Ga", 0.6667, 0.1667, 0.1708], ["Ga", 0.8333, 0.5, 0.1708], ["Ga", 0.0, 0.8333, 0.1708], ["Ga", 1.0, 0.3333, 0.1708], ["N", 0.0, 0.5, 0.1848], ["N", 0.1667, 0.8333, 0.1848], ["N", 0.0, 0.0, 0.1848], ["N", 0.1667, 0.3333, 0.1848], ["N", 0.3333, 0.6667, 0.1848], ["N", 0.3333, 0.1667, 0.1848], ["N", 0.5, 0.5, 0.1848], ["N", 0.6667, 0.8333, 0.1848], ["N", 0.5, 0.0, 0.1848], ["N", 0.6667, 0.3333, 0.1848], ["N", 0.8333, 0.6667, 0.1848], ["N", 0.8333, 0.1667, 0.1848], ["Ga", 0.0, 0.5, 0.2278], ["Ga", 0.1667, 0.8333, 0.2278], ["Ga", 0.0, 0.0, 0.2278], ["Ga", 0.1667, 0.3333, 0.2278], ["Ga", 0.3333, 0.6667, 0.2278], ["Ga", 0.3333, 0.1667, 0.2278], ["Ga", 0.5, 0.5, 0.2278], ["Ga", 0.6667, 0.8333, 0.2278], ["Ga", 0.5, 0.0, 0.2278], ["Ga", 0.6667, 0.3333, 0.2278], ["Ga", 0.8333, 0.6667, 0.2278], ["Ga", 0.8333, 0.1667, 0.2278], ["N", 0.1667, 0.6667, 0.2418], ["N", 0.3333, 1.0, 0.2418], ["N", 0.1667, 0.1667, 0.2418], ["N", 0.3333, 0.5, 0.2418], ["N", 0.5, 0.8333, 0.2418], ["N", 0.5, 0.3333, 0.2418], ["N", 0.6667, 0.6667, 0.2418], ["N", 0.8333, 1.0, 0.2418], ["N", 0.6667, 0.1667, 0.2418], ["N", 0.8333, 0.5, 0.2418], ["N", 0.0, 0.8333, 0.2418], ["N", 1.0, 0.3333, 0.2418], ["H", 0.3333, 1.0, 0.2642], ["H", 0.1667, 0.1667, 0.2642], ["H", 0.3333, 0.5, 0.2642], ["H", 0.5, 0.8333, 0.2642], ["H", 0.6667, 0.6667, 0.2642], ["H", 0.6667, 0.1667, 0.2642], ["H", 0.8333, 0.5, 0.2642], ["H", 0.0, 0.8333, 0.2642], ["H", 1.0, 0.3333, 0.2642], ["O", 0.0879, 0.7026, 0.6999], ["O", 0.0145, 0.1286, 0.7405], ["O", 0.6917, 0.3409, 0.9601], ["O", 0.6003, 0.0305, 0.7553], ["O", 0.6004, 0.4668, 0.7532], ["O", 0.2531, 0.3696, 0.8432], ["Hf", 0.0236, 0.8236, 0.9346], ["Hf", 0.3497, 0.9547, 0.9285], ["O", 0.7021, 0.0171, 0.9136], ["Al", 0.7769, 0.2155, 0.8156], ["Al", 0.5558, 0.1937, 0.8744], ["O", 0.1896, 0.5696, 0.9134], ["Al", 0.2221, 0.0448, 0.8728], ["O", 0.3937, 0.125, 0.8552], ["O", 0.7733, 0.0588, 0.8022], ["N", 0.8706, 0.7553, 0.7283], ["Hf", 0.8078, 0.5315, 0.8769], ["O", 0.9727, 0.6307, 0.9109], ["O", 0.5017, 0.97, 0.6544], ["O", 0.3276, 0.2088, 0.9561], ["Al", 0.9709, 0.4323, 0.726], ["N", 0.1884, 0.5303, 0.7979], ["O", 0.2065, 0.8308, 0.8454], ["Al", 0.4461, 0.1555, 0.817], ["N", 0.2917, 0.3783, 0.767], ["O", 0.9109, 0.3915, 0.8085], ["N", 0.9391, 0.9004, 0.7969], ["O", 0.7651, 0.9205, 0.7546], ["N", 0.5058, 0.1706, 0.9136], ["Hf", 0.5981, 0.8846, 0.7811], ["N", 0.198, 0.8526, 0.9579], ["Hf", 0.113, 0.886, 0.8083], ["O", 0.1083, 0.0249, 0.8428], ["O", 0.2699, 0.1433, 0.6578], ["O", 0.3929, 0.8278, 0.9004], ["Al", 0.666, 0.9927, 0.6761], ["O", 0.1007, 0.4294, 0.7065], ["Hf", 0.3389, 0.8236, 0.6789], ["O", 0.256, 0.6276, 0.8541], ["N", 0.6556, 0.3518, 0.658], ["O", 0.671, 0.8294, 0.6566], ["Hf", 0.834, 0.9736, 0.9411], ["O", 0.0746, 0.6935, 0.8025], ["Al", 0.2663, 0.3218, 0.8071], ["Al", 0.6754, 0.6343, 0.7404], ["O", 0.9675, 0.9992, 0.6507], ["O", 0.2306, 0.1853, 0.898], ["N", 0.6936, 0.5032, 0.916], ["Al", 0.0298, 0.7304, 0.7348], ["O", 0.3276, 0.9636, 0.7069], ["Hf", 0.9701, 0.9376, 0.7534], ["N", 0.3107, 0.6348, 0.6587], ["Al", 0.1481, 0.4683, 0.6706], ["O", 0.4008, 0.2788, 0.8038], ["Al", 0.7588, 0.7886, 0.8802], ["Al", 0.6598, 0.5129, 0.6699], ["O", 0.5622, 0.6848, 0.7641], ["Al", 0.2453, 0.3389, 0.8811], ["Hf", 0.3959, 0.6467, 0.9179], ["Hf", 0.0446, 0.3811, 0.9297], ["O", 0.08, 0.2131, 0.8003], ["O", 0.9964, 0.5664, 0.7505], ["Al", 0.2248, 0.9964, 0.6817], ["O", 0.512, 0.0127, 0.9603], ["Al", 0.1546, 0.1681, 0.9389], ["O", 0.6838, 0.7999, 0.9619], ["Hf", 0.672, 0.1679, 0.9379], ["O", 0.2071, 0.87, 0.6545], ["Al", 0.8406, 0.5089, 0.9421], ["Hf", 0.4926, 0.3581, 0.9272], ["Hf", 0.8609, 0.1555, 0.8841], ["Hf", 0.8583, 0.844, 0.6847], ["Al", 0.1102, 0.1417, 0.6679], ["N", 0.8614, 0.6631, 0.9618], ["O", 0.5066, 0.8421, 0.826], ["O", 0.0185, 0.5033, 0.6534], ["Hf", 0.3545, 0.5907, 0.7587], ["O", 0.6512, 0.1061, 0.8668], ["O", 0.5137, 0.5179, 0.6538], ["N", 0.7911, 0.9537, 0.8614], ["N", 0.377, 0.7876, 0.7713], ["Hf", 0.7927, 0.0951, 0.7354], ["O", 0.6907, 0.1375, 0.7029], ["Al", 0.95, 0.5867, 0.6764], ["N", 0.8451, 0.6632, 0.6598], ["O", 0.6589, 0.3599, 0.8613], ["Hf", 0.5788, 0.8976, 0.8673], ["N", 0.1372, 0.8913, 0.7573], ["O", 0.3835, 0.6711, 0.9586], ["O", 0.4131, 0.1719, 0.7513], ["O", 0.7977, 0.6835, 0.8587], ["O", 0.9865, 0.1521, 0.9175], ["O", 0.8047, 0.9864, 0.6987], ["O", 0.371, 0.5751, 0.7165], ["O", 0.787, 0.1615, 0.6543], ["Hf", 0.29, 0.7429, 0.8149], ["O", 0.9378, 0.2986, 0.7521], ["Al", 0.7126, 0.661, 0.9424], ["O", 0.993, 0.5352, 0.8612], ["Hf", 0.9311, 0.037, 0.8241], ["N", 0.026, 0.0021, 0.9575], ["O", 0.8533, 0.4302, 0.6995], ["O", 0.3788, 0.4511, 0.9065], ["O", 0.1529, 0.3209, 0.9566], ["O", 0.0862, 0.3455, 0.884], ["Al", 0.4406, 0.3317, 0.7643], ["Al", 0.7423, 0.2744, 0.6774], ["Al", 0.0235, 0.5306, 0.7867], ["O", 0.5153, 0.8424, 0.6971], ["O", 0.3287, 0.9899, 0.8], ["O", 0.9126, 0.226, 0.8428], ["O", 0.8457, 0.305, 0.9109], ["O", 0.5426, 0.5148, 0.9584], ["N", 0.1814, 0.9077, 0.9002], ["N", 0.8339, 0.8169, 0.9162], ["Al", 0.0923, 0.2758, 0.763], ["O", 0.974, 0.4714, 0.9586], ["O", 0.0785, 0.0024, 0.6961], ["Hf", 0.4895, 0.6555, 0.6825], ["O", 0.14, 0.3101, 0.656], ["Hf", 0.3617, 0.9799, 0.7537], ["Hf", 0.0861, 0.4352, 0.8397], ["Hf", 0.1574, 0.7058, 0.8821], ["O", 0.822, 0.1472, 0.9624], ["O", 0.6119, 0.1888, 0.8113], ["O", 0.5718, 0.7319, 0.889], ["O", 0.6437, 0.6215, 0.7003]]}, "structure_after_r2scan": {"lattice_angstrom": [[9.567, 5.524, 0.0], [-9.567, 5.524, 0.0], [0.0, 0.0, 45.613]], "sites_fractional": [["Ga", 0.996, 0.4995, 0.6128], ["Ga", 0.1675, 0.8379, 0.6143], ["Ga", 0.9872, 0.9946, 0.6113], ["Ga", 0.1593, 0.328, 0.6138], ["Ga", 0.3264, 0.6616, 0.6166], ["Ga", 0.3252, 0.1645, 0.6168], ["Ga", 0.4952, 0.4989, 0.6136], ["Ga", 0.6627, 0.8297, 0.6151], ["Ga", 0.498, 0.9984, 0.6145], ["Ga", 0.6572, 0.3316, 0.6176], ["Ga", 0.8336, 0.6643, 0.6172], ["Ga", 0.8233, 0.1656, 0.6151], ["N", 0.1649, 0.6692, 0.601], ["N", 0.3333, 0.0042, 0.6012], ["N", 0.1601, 0.163, 0.6007], ["N", 0.3261, 0.496, 0.6011], ["N", 0.494, 0.827, 0.6013], ["N", 0.4898, 0.3292, 0.6015], ["N", 0.6673, 0.6657, 0.6012], ["N", 0.8223, 0.9993, 0.5999], ["N", 0.659, 0.1677, 0.6007], ["N", 0.8282, 0.4975, 0.6011], ["N", 0.9973, 0.831, 0.6011], ["N", 0.9943, 0.3302, 0.6009], ["Ga", 0.1673, 0.6674, 0.5582], ["Ga", 0.3342, 0.0015, 0.5583], ["Ga", 0.1672, 0.1668, 0.5579], ["Ga", 0.3327, 0.5, 0.5582], ["Ga", 0.4994, 0.8323, 0.5586], ["Ga", 0.499, 0.3322, 0.5587], ["Ga", 0.6678, 0.6672, 0.5585], ["Ga", 0.8308, 0.0001, 0.5576], ["Ga", 0.6656, 0.1675, 0.5584], ["Ga", 0.8318, 0.4996, 0.5586], ["Ga", 0.9993, 0.8316, 0.5581], ["Ga", 0.9989, 0.3324, 0.558], ["N", 0.0, 0.5, 0.5441], ["N", 0.1667, 0.8333, 0.5441], ["N", 0.0, 0.0, 0.5441], ["N", 0.1667, 0.3333, 0.5441], ["N", 0.3333, 0.6667, 0.5441], ["N", 0.3333, 0.1667, 0.5441], ["N", 0.5, 0.5, 0.5441], ["N", 0.6667, 0.8333, 0.5441], ["N", 0.5, 0.0, 0.5441], ["N", 0.6667, 0.3333, 0.5441], ["N", 0.8333, 0.6667, 0.5441], ["N", 0.8333, 0.1667, 0.5441], ["Ga", 0.0, 0.5, 0.5012], ["Ga", 0.1667, 0.8333, 0.5012], ["Ga", 0.0, 0.0, 0.5012], ["Ga", 0.1667, 0.3333, 0.5012], ["Ga", 0.3333, 0.6667, 0.5012], ["Ga", 0.3333, 0.1667, 0.5012], ["Ga", 0.5, 0.5, 0.5012], ["Ga", 0.6667, 0.8333, 0.5012], ["Ga", 0.5, 0.0, 0.5012], ["Ga", 0.6667, 0.3333, 0.5012], ["Ga", 0.8333, 0.6667, 0.5012], ["Ga", 0.8333, 0.1667, 0.5012], ["N", 0.1667, 0.6667, 0.4872], ["N", 0.3333, 1.0, 0.4872], ["N", 0.1667, 0.1667, 0.4872], ["N", 0.3333, 0.5, 0.4872], ["N", 0.5, 0.8333, 0.4872], ["N", 0.5, 0.3333, 0.4872], ["N", 0.6667, 0.6667, 0.4872], ["N", 0.8333, 1.0, 0.4872], ["N", 0.6667, 0.1667, 0.4872], ["N", 0.8333, 0.5, 0.4872], ["N", 0.0, 0.8333, 0.4872], ["N", 1.0, 0.3333, 0.4872], ["Ga", 0.1667, 0.6667, 0.4443], ["Ga", 0.3333, 1.0, 0.4443], ["Ga", 0.1667, 0.1667, 0.4443], ["Ga", 0.3333, 0.5, 0.4443], ["Ga", 0.5, 0.8333, 0.4443], ["Ga", 0.5, 0.3333, 0.4443], ["Ga", 0.6667, 0.6667, 0.4443], ["Ga", 0.8333, 1.0, 0.4443], ["Ga", 0.6667, 0.1667, 0.4443], ["Ga", 0.8333, 0.5, 0.4443], ["Ga", 0.0, 0.8333, 0.4443], ["Ga", 1.0, 0.3333, 0.4443], ["N", 0.0, 0.5, 0.4303], ["N", 0.1667, 0.8333, 0.4303], ["N", 0.0, 0.0, 0.4303], ["N", 0.1667, 0.3333, 0.4303], ["N", 0.3333, 0.6667, 0.4303], ["N", 0.3333, 0.1667, 0.4303], ["N", 0.5, 0.5, 0.4303], ["N", 0.6667, 0.8333, 0.4303], ["N", 0.5, 0.0, 0.4303], ["N", 0.6667, 0.3333, 0.4303], ["N", 0.8333, 0.6667, 0.4303], ["N", 0.8333, 0.1667, 0.4303], ["Ga", 0.0, 0.5, 0.3874], ["Ga", 0.1667, 0.8333, 0.3874], ["Ga", 0.0, 0.0, 0.3874], ["Ga", 0.1667, 0.3333, 0.3874], ["Ga", 0.3333, 0.6667, 0.3874], ["Ga", 0.3333, 0.1667, 0.3874], ["Ga", 0.5, 0.5, 0.3874], ["Ga", 0.6667, 0.8333, 0.3874], ["Ga", 0.5, 0.0, 0.3874], ["Ga", 0.6667, 0.3333, 0.3874], ["Ga", 0.8333, 0.6667, 0.3874], ["Ga", 0.8333, 0.1667, 0.3874], ["N", 0.1667, 0.6667, 0.3733], ["N", 0.3333, 1.0, 0.3733], ["N", 0.1667, 0.1667, 0.3733], ["N", 0.3333, 0.5, 0.3733], ["N", 0.5, 0.8333, 0.3733], ["N", 0.5, 0.3333, 0.3733], ["N", 0.6667, 0.6667, 0.3733], ["N", 0.8333, 1.0, 0.3733], ["N", 0.6667, 0.1667, 0.3733], ["N", 0.8333, 0.5, 0.3733], ["N", 0.0, 0.8333, 0.3733], ["N", 1.0, 0.3333, 0.3733], ["H", 0.3333, 1.0, 0.351], ["H", 0.1667, 0.1667, 0.351], ["H", 0.3333, 0.5, 0.351], ["H", 0.5, 0.8333, 0.351], ["H", 0.6667, 0.6667, 0.351], ["H", 0.6667, 0.1667, 0.351], ["H", 0.8333, 0.5, 0.351], ["H", 0.0, 0.8333, 0.351], ["H", 1.0, 0.3333, 0.351], ["Ga", 0.0024, 0.5009, 0.0], ["Ga", 0.1747, 0.8377, 0.9983], ["Ga", 0.0099, 0.0002, 0.9994], ["Ga", 0.1703, 0.3353, 0.9992], ["Ga", 0.3415, 0.6697, 0.9981], ["Ga", 0.3356, 0.1726, 0.9976], ["Ga", 0.5081, 0.5043, 0.999], ["Ga", 0.6689, 0.8283, 0.0023], ["Ga", 0.5026, 0.002, 0.0014], ["Ga", 0.6739, 0.3373, 0.0019], ["Ga", 0.8436, 0.6702, 0.0022], ["Ga", 0.8364, 0.1661, 0.0028], ["N", 0.1727, 0.6671, 0.0125], ["N", 0.3386, 0.0083, 0.0137], ["N", 0.1717, 0.1715, 0.0136], ["N", 0.3383, 0.5009, 0.0126], ["N", 0.504, 0.8355, 0.0141], ["N", 0.5037, 0.3352, 0.0129], ["N", 0.6712, 0.6642, 0.0156], ["N", 0.839, 0.9983, 0.0142], ["N", 0.6697, 0.1683, 0.0151], ["N", 0.8395, 0.5003, 0.0157], ["N", 0.0101, 0.8376, 0.0153], ["N", 0.0053, 0.3355, 0.0139], ["Ga", 0.1677, 0.6672, 0.0559], ["Ga", 0.3333, 0.0014, 0.0564], ["Ga", 0.1675, 0.1672, 0.0564], ["Ga", 0.334, 0.5001, 0.056], ["Ga", 0.5, 0.8333, 0.0569], ["Ga", 0.4996, 0.3331, 0.0562], ["Ga", 0.6669, 0.6656, 0.0575], ["Ga", 0.8346, 0.9992, 0.0569], ["Ga", 0.6665, 0.1667, 0.0575], ["Ga", 0.8344, 0.5001, 0.0576], ["Ga", 0.0018, 0.8344, 0.0571], ["Ga", 0.0014, 0.3344, 0.0569], ["N", 0.0, 0.5, 0.071], ["N", 0.1667, 0.8333, 0.071], ["N", 0.0, 0.0, 0.071], ["N", 0.1667, 0.3333, 0.071], ["N", 0.3333, 0.6667, 0.071], ["N", 0.3333, 0.1667, 0.071], ["N", 0.5, 0.5, 0.071], ["N", 0.6667, 0.8333, 0.071], ["N", 0.5, 0.0, 0.071], ["N", 0.6667, 0.3333, 0.071], ["N", 0.8333, 0.6667, 0.071], ["N", 0.8333, 0.1667, 0.071], ["Ga", 0.0, 0.5, 0.1139], ["Ga", 0.1667, 0.8333, 0.1139], ["Ga", 0.0, 0.0, 0.1139], ["Ga", 0.1667, 0.3333, 0.1139], ["Ga", 0.3333, 0.6667, 0.1139], ["Ga", 0.3333, 0.1667, 0.1139], ["Ga", 0.5, 0.5, 0.1139], ["Ga", 0.6667, 0.8333, 0.1139], ["Ga", 0.5, 0.0, 0.1139], ["Ga", 0.6667, 0.3333, 0.1139], ["Ga", 0.8333, 0.6667, 0.1139], ["Ga", 0.8333, 0.1667, 0.1139], ["N", 0.1667, 0.6667, 0.1279], ["N", 0.3333, 1.0, 0.1279], ["N", 0.1667, 0.1667, 0.1279], ["N", 0.3333, 0.5, 0.1279], ["N", 0.5, 0.8333, 0.1279], ["N", 0.5, 0.3333, 0.1279], ["N", 0.6667, 0.6667, 0.1279], ["N", 0.8333, 1.0, 0.1279], ["N", 0.6667, 0.1667, 0.1279], ["N", 0.8333, 0.5, 0.1279], ["N", 0.0, 0.8333, 0.1279], ["N", 1.0, 0.3333, 0.1279], ["Ga", 0.1667, 0.6667, 0.1708], ["Ga", 0.3333, 1.0, 0.1708], ["Ga", 0.1667, 0.1667, 0.1708], ["Ga", 0.3333, 0.5, 0.1708], ["Ga", 0.5, 0.8333, 0.1708], ["Ga", 0.5, 0.3333, 0.1708], ["Ga", 0.6667, 0.6667, 0.1708], ["Ga", 0.8333, 1.0, 0.1708], ["Ga", 0.6667, 0.1667, 0.1708], ["Ga", 0.8333, 0.5, 0.1708], ["Ga", 0.0, 0.8333, 0.1708], ["Ga", 1.0, 0.3333, 0.1708], ["N", 0.0, 0.5, 0.1848], ["N", 0.1667, 0.8333, 0.1848], ["N", 0.0, 0.0, 0.1848], ["N", 0.1667, 0.3333, 0.1848], ["N", 0.3333, 0.6667, 0.1848], ["N", 0.3333, 0.1667, 0.1848], ["N", 0.5, 0.5, 0.1848], ["N", 0.6667, 0.8333, 0.1848], ["N", 0.5, 0.0, 0.1848], ["N", 0.6667, 0.3333, 0.1848], ["N", 0.8333, 0.6667, 0.1848], ["N", 0.8333, 0.1667, 0.1848], ["Ga", 0.0, 0.5, 0.2278], ["Ga", 0.1667, 0.8333, 0.2278], ["Ga", 0.0, 0.0, 0.2278], ["Ga", 0.1667, 0.3333, 0.2278], ["Ga", 0.3333, 0.6667, 0.2278], ["Ga", 0.3333, 0.1667, 0.2278], ["Ga", 0.5, 0.5, 0.2278], ["Ga", 0.6667, 0.8333, 0.2278], ["Ga", 0.5, 0.0, 0.2278], ["Ga", 0.6667, 0.3333, 0.2278], ["Ga", 0.8333, 0.6667, 0.2278], ["Ga", 0.8333, 0.1667, 0.2278], ["N", 0.1667, 0.6667, 0.2418], ["N", 0.3333, 1.0, 0.2418], ["N", 0.1667, 0.1667, 0.2418], ["N", 0.3333, 0.5, 0.2418], ["N", 0.5, 0.8333, 0.2418], ["N", 0.5, 0.3333, 0.2418], ["N", 0.6667, 0.6667, 0.2418], ["N", 0.8333, 1.0, 0.2418], ["N", 0.6667, 0.1667, 0.2418], ["N", 0.8333, 0.5, 0.2418], ["N", 0.0, 0.8333, 0.2418], ["N", 1.0, 0.3333, 0.2418], ["H", 0.3333, 1.0, 0.2642], ["H", 0.1667, 0.1667, 0.2642], ["H", 0.3333, 0.5, 0.2642], ["H", 0.5, 0.8333, 0.2642], ["H", 0.6667, 0.6667, 0.2642], ["H", 0.6667, 0.1667, 0.2642], ["H", 0.8333, 0.5, 0.2642], ["H", 0.0, 0.8333, 0.2642], ["H", 1.0, 0.3333, 0.2642], ["O", 0.083, 0.7036, 0.7003], ["O", 0.0112, 0.1294, 0.7414], ["O", 0.6942, 0.3444, 0.9607], ["O", 0.5988, 0.0331, 0.7559], ["O", 0.5938, 0.4661, 0.7527], ["O", 0.2518, 0.3732, 0.8431], ["Hf", 0.0223, 0.8274, 0.9346], ["Hf", 0.349, 0.9594, 0.9284], ["O", 0.6996, 0.0208, 0.914], ["Al", 0.7728, 0.2179, 0.8154], ["Al", 0.5527, 0.1959, 0.8744], ["O", 0.1893, 0.5721, 0.9133], ["Al", 0.2193, 0.0473, 0.8729], ["O", 0.3902, 0.1286, 0.8553], ["O", 0.7713, 0.0617, 0.8022], ["N", 0.8657, 0.7549, 0.7289], ["Hf", 0.8059, 0.5335, 0.877], ["O", 0.9715, 0.6333, 0.9112], ["O", 0.4974, 0.9684, 0.6546], ["O", 0.327, 0.2134, 0.9563], ["Al", 0.9668, 0.4331, 0.7265], ["N", 0.1835, 0.5335, 0.7977], ["O", 0.2025, 0.8341, 0.846], ["Al", 0.4416, 0.1569, 0.8171], ["N", 0.2862, 0.3776, 0.7671], ["O", 0.9054, 0.3936, 0.8083], ["N", 0.9343, 0.9012, 0.7976], ["O", 0.7603, 0.92, 0.7549], ["N", 0.505, 0.1749, 0.9139], ["Hf", 0.5943, 0.8861, 0.7818], ["N", 0.1975, 0.8579, 0.9581], ["Hf", 0.1086, 0.887, 0.8089], ["O", 0.1048, 0.0296, 0.8432], ["O", 0.2649, 0.1409, 0.6577], ["O", 0.391, 0.8302, 0.9006], ["Al", 0.6622, 0.9911, 0.6764], ["O", 0.0995, 0.4348, 0.7071], ["Hf", 0.3357, 0.8229, 0.6798], ["O", 0.2526, 0.6294, 0.8541], ["N", 0.6508, 0.3496, 0.6583], ["O", 0.6671, 0.8297, 0.6565], ["Hf", 0.8312, 0.9756, 0.9408], ["O", 0.0698, 0.6947, 0.8032], ["Al", 0.2616, 0.3217, 0.8073], ["Al", 0.671, 0.6348, 0.741], ["O", 0.963, 0.9978, 0.6509], ["O", 0.2274, 0.1883, 0.8981], ["N", 0.6927, 0.5048, 0.9165], ["Al", 0.025, 0.7316, 0.7352], ["O", 0.322, 0.9615, 0.7073], ["Hf", 0.965, 0.9381, 0.7543], ["N", 0.3071, 0.6335, 0.6589], ["Al", 0.1448, 0.4678, 0.6711], ["O", 0.3962, 0.2794, 0.8037], ["Al", 0.7564, 0.7915, 0.8804], ["Al", 0.6561, 0.5116, 0.6703], ["O", 0.5573, 0.684, 0.765], ["Al", 0.2425, 0.3419, 0.8808], ["Hf", 0.3947, 0.6498, 0.9182], ["Hf", 0.0438, 0.3839, 0.9293], ["O", 0.0746, 0.2184, 0.8012], ["O", 0.9903, 0.5674, 0.7508], ["Al", 0.221, 0.9947, 0.6819], ["O", 0.5096, 0.0182, 0.9607], ["Al", 0.1533, 0.1722, 0.9389], ["O", 0.6857, 0.8036, 0.9626], ["Hf", 0.6711, 0.1721, 0.9381], ["O", 0.2049, 0.8689, 0.6546], ["Al", 0.8414, 0.512, 0.9422], ["Hf", 0.49, 0.362, 0.9267], ["Hf", 0.8574, 0.1593, 0.8842], ["Hf", 0.8544, 0.8427, 0.6854], ["Al", 0.1055, 0.1393, 0.6684], ["N", 0.8612, 0.6656, 0.9621], ["O", 0.5027, 0.8426, 0.8263], ["O", 0.0153, 0.5029, 0.6535], ["Hf", 0.3505, 0.5916, 0.7591], ["O", 0.6443, 0.1048, 0.8674], ["O", 0.5109, 0.5168, 0.6539], ["N", 0.7886, 0.9577, 0.8621], ["N", 0.3746, 0.7896, 0.7716], ["Hf", 0.7886, 0.0948, 0.7361], ["O", 0.6873, 0.1355, 0.703], ["Al", 0.9468, 0.586, 0.6768], ["N", 0.8407, 0.6608, 0.6599], ["O", 0.6578, 0.362, 0.8616], ["Hf", 0.5741, 0.8984, 0.8675], ["N", 0.1318, 0.891, 0.7581], ["O", 0.3816, 0.675, 0.9589], ["O", 0.4064, 0.1723, 0.7511], ["O", 0.7941, 0.6848, 0.8592], ["O", 0.984, 0.1579, 0.9181], ["O", 0.799, 0.9819, 0.6993], ["O", 0.3706, 0.5767, 0.7166], ["O", 0.7831, 0.1599, 0.6545], ["Hf", 0.2853, 0.7445, 0.8151], ["O", 0.9337, 0.2993, 0.7523], ["Al", 0.7122, 0.6633, 0.9425], ["O", 0.9907, 0.5371, 0.8615], ["Hf", 0.9278, 0.0388, 0.8246], ["N", 0.0245, 0.0065, 0.9575], ["O", 0.8497, 0.4292, 0.6996], ["O", 0.3763, 0.4543, 0.9062], ["O", 0.1532, 0.3255, 0.9568], ["O", 0.0829, 0.3469, 0.8836], ["Al", 0.4348, 0.332, 0.7642], ["Al", 0.7379, 0.2726, 0.6778], ["Al", 0.0183, 0.5336, 0.787], ["O", 0.5118, 0.8416, 0.6973], ["O", 0.3244, 0.9911, 0.8003], ["O", 0.9039, 0.2303, 0.8432], ["O", 0.8441, 0.3105, 0.9112], ["O", 0.541, 0.518, 0.9583], ["N", 0.1796, 0.9109, 0.9006], ["N", 0.8319, 0.8195, 0.9165], ["Al", 0.0876, 0.2778, 0.7635], ["O", 0.9759, 0.475, 0.9588], ["O", 0.0758, 0.0022, 0.6965], ["Hf", 0.4871, 0.6549, 0.6826], ["O", 0.1356, 0.3082, 0.6564], ["Hf", 0.3569, 0.9809, 0.7544], ["Hf", 0.0811, 0.4364, 0.8394], ["Hf", 0.155, 0.7078, 0.8823], ["O", 0.8184, 0.1487, 0.9628], ["O", 0.6064, 0.1881, 0.8116], ["O", 0.5704, 0.7345, 0.8895], ["O", 0.6426, 0.6238, 0.7004]]}, "definitions": "The barrier for holes is the channel's valence edge less the insulator's, and that for electrons is the insulator's conduction edge less the channel's. By our own rule, the glass's valence edge passes over one filled level for every 20 anions, which in oxides usually puts it 0.2 to 0.7 eV under the highest, and with nitrogen can put it further. Its conduction edge passes over up to as many empty levels that are spread over fewer than ten atoms.", "run_times": ["r²SCAN and HSE06 on the channel's crystal (4 atoms): 11 s on 16 vCPUs (Intel Xeon).", "melt, quench and vibrations of the glass with PET-MAD, 6 runs (114 atoms): 3,104 to 4,281 s each on 4 vCPUs (AMD EPYC).", "r²SCAN relaxation of the glass in the DFT code, 6 runs (114 atoms): 205 to 747 s each on 16 vCPUs (Intel Xeon).", "levels of the glass in the DFT code, once with HSE06 and twice with dielectric-dependent PBE0, 6 runs (114 atoms): 409 to 640 s each on 16 vCPUs (AMD EPYC).", "melt and quench of the insulator on the channel with PET-MAD, 10 runs (295 atoms): 1,463 to 2,541 s each on 16 vCPUs (AMD EPYC).", "r²SCAN relaxation of the stack in the DFT code, 10 runs (385 atoms): 346 to 1,913 s each on 16 vCPUs (AMD EPYC, Intel Xeon)."]}